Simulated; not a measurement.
{"formula": "Rb2LiGaBi2", "space_group": "Ibam", "property": "orbital make-up of the electronic states", "method": {"name": "r²SCAN+rVV10, with Löwdin's projections of the states", "program": "our DFT code", "known_error": "In our tests on 61 crystals, our DFT code and VASP agreed within 0.05 eV on a centre and 1 point on a share nine times in ten, but another choice of orbitals often changes a share by 10 to 60% of itself, and typically moves a centre by 0.1 eV, or by 0.3 for an early metal's d and 0.7 for a metal's p."}, "notes": ["Our DFT code projects the states on free atoms' orbitals, made orthogonal by Löwdin's method, and our own script averages over energy, so counts and shares are approximate.", "A shell's centre is the mean energy of the middle 80% of its filled states, over all its element's atoms, and its marks are the means around their 10% and 90% points. Its count includes its share of the bonds, so a formally empty shell has one too.", "Energies are from the valence-band top, and states are counted down to −17 eV. A shell may have gaps between its marks, so its centre is a mean and needn't be a level. Weight in a distant band can pull a mark far out, and the centre too.", "The shares of the highest filled and the lowest empty state are means over any states that are degenerate with them. Those within 0.3 eV can differ, since a flatter band nearby can outweigh that state.", "The rest of the states lies in shells that aren't named, such as most elements' outer s, or in no orbital, as between the atoms. Most metals' empty p shells aren't projected on, so their neighbours' counts and shares take in part of that weight.", "These states are calculated without spin–orbit coupling, which would split Bi 6p and Rb 4p, and could mix or swap the make-up of the band edges.", "The remaining notes are on the crystal's structure and ground state.", "The ground state's two gaps alone don't show whether spin–orbit coupling has inverted the bands.", "Without spin–orbit coupling, the gap in r²SCAN+rVV10 of a compound of Pb, Bi or Po can be far wider than the real one, as it is in PbTe and Bi₂Te₃.", "With spin–orbit coupling a gap in r²SCAN+rVV10 is usually too narrow, unless the bands are inverted, so it needn't be nearer the real one than the gap without."], "values": {"filled_shells": {"Rb 4p": {"electrons_per_atom": 6.0, "centre_eV": -12.31, "lower_mark_eV": -12.5, "upper_mark_eV": -12.1}, "Ga 4s": {"electrons_per_atom": 1.2, "centre_eV": -6.09, "lower_mark_eV": -10.7, "upper_mark_eV": -5.2}, "Ga 4p": {"electrons_per_atom": 1.9, "centre_eV": null, "lower_mark_eV": null, "upper_mark_eV": -1.3}, "Bi 6s": {"electrons_per_atom": 1.7, "centre_eV": -10.37, "lower_mark_eV": -11.3, "upper_mark_eV": -7.6}, "Bi 6p": {"electrons_per_atom": 4.1, "centre_eV": -1.6, "lower_mark_eV": -4.3, "upper_mark_eV": -0.4}}, "shares_within_0.3_eV_of_the_valence_band_top_percent": {"Bi 6p": 93, "Ga 4p": 2, "the rest": 5}, "shares_within_0.3_eV_of_the_conduction_band_bottom_percent": {"Bi 6p": 40, "Ga 4s": 30, "Ga 4p": 4, "Bi 6s": 1, "the rest": 25}, "shares_of_the_highest_filled_state_percent": {"Bi 6p": 96, "the rest": 4}, "shares_of_the_lowest_empty_state_percent": {"Bi 6p": 43, "Ga 4s": 30, "the rest": 27}}, "structure": {"cell": {"a": 6.976, "b": 16.462, "c": 7.031}, "sites": [["Rb", "8j", 0.238, 0.1676, 0], ["Li", "4a", 0, 0, 0.25], ["Ga", "4b", 0.5, 0, 0.25], ["Bi", "8j", 0.2281, 0.4065, 0]], "relaxed_in": "r²SCAN+rVV10", "starting_structure": "a calculated one from the Alexandria database"}, "ground_state": {"method": "r²SCAN+rVV10", "program": "our DFT code", "energy_above_hull_meV_per_atom": 0, "magnetic_order": "none"}, "notes_on_the_results": {"notes": ["Part of Ga 4p lies far down, among the s bands, which pull its lower mark down to −10.6 eV, and can pull its centre too, which comes out at −3.70 eV, so neither is given as a value.", "The highest energy at which Rb 4p holds most of the states is −12.20 eV, and the next band begins 0.90 eV above that."]}, "run_times": {"this_property": ["Our DFT code, r²SCAN+rVV10 single point with density of states (12 atoms, 5×5×5 k-mesh, 9×9×9 k-mesh for the density of states): 62 s on 16 vCPUs (Intel Xeon)."]}}